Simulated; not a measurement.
{"formula": "Rb2Mg2O3", "space_group": "P2_1/c", "property": "refractive index and optical absorption", "method": {"name": "r²SCAN by independent particles, moved to HSE06's gap, without excitons, local fields, phonons or spin–orbit coupling", "program": "dft", "known_error": "In our tests on 54 crystals with direct gaps over 1.2 eV, it missed the refractive index measured below the gap by 3% on average, while Abbe numbers were about a quarter too high, and absorption near the edge was often only half the measured."}, "notes": ["The onsets rest on HSE06's gap, which is too narrow in such oxides, and leave out excitons, which lower a real edge and so take back some of that error: little of it in MgO, and more than all of it in cubic Li₂O.", "The remaining notes are on the crystal's structure and ground state.", "The gap in r²SCAN is typically 20 to 30% too narrow, by our tests."], "caution": "The crystal's structure or ground state is in some doubt; see the notes after the results.", "values": {"refractive_index_at_long_wavelengths": 1.7, "electronic_permittivity": 2.89, "refractive_index_at_589_nm": 1.72, "refractive_index_at_589_nm_by_polarisation": {"perpendicular to the bc plane": 1.71, "along c": 1.73, "along b": 1.74}, "birefringence_at_long_wavelengths": 0.026, "birefringence_at_589_nm": 0.029, "abbe_number": 41, "onset_of_direct_absorption_at_1_per_μm_eV": 4.79, "onset_above_band_gap_eV": 0.27, "onset_of_direct_absorption_at_10_per_μm_eV": 5.82, "direct_absorption_at_589_nm_per_μm": 0, "efficiency_of_an_ideal_solar_cell_0.5_μm_thick_by_direct_absorption_percent": 0.0}, "structure": {"cell": {"a": 5.943, "b": 6.223, "c": 6.619, "beta": 113.26}, "sites": [["Rb", "4e", 0.1815, 0.1195, 0.4209], ["Mg", "4e", 0.3381, 0.6046, 0.5783], ["O", "2a", 0, 0, 0], ["O", "4e", 0.4161, 0.6496, 0.3053]], "relaxed_in": "r²SCAN", "starting_structure": "a calculated one from the Alexandria database"}, "ground_state": {"method": "r²SCAN", "program": "dft", "energy_above_hull_meV_per_atom": 66, "magnetic_order": "none"}, "notes_on_the_results": {"notes": ["Every transition is moved up by 0.90 eV, which makes the least direct gap 4.59 eV, as in HSE06. The band gap in HSE06 is 4.52 eV, and without phonons nothing is absorbed between the two.", "The transition across r²SCAN's least direct gap, at Γ, is forbidden or nearly so: its Kane energy 2|p|²/m is under 0.01 eV. The first transition at that point whose mean Kane energy is 1 eV or more lies 0.09 eV higher.", "Some polarisation reaches 1 per μm at 4.72 eV, and at 4.91 eV all of them do, a spread of 0.19 eV. The first polarisation lies along b and the last at 8° from a, 90° apart.", "Up to 12 eV, the mean ε₂, smoothed by 0.1 eV, has a peak of 3.4 at 8.5 eV.", "The remaining notes are on the crystal's structure and ground state.", "Learned potentials relaxed some other structures of this formula and put them higher, and DFT didn't calculate them, so one may still be lower."]}, "run_times": {"this_property": ["HSE06 single point with band energies (14 atoms, 24 k-points, bands at 5 k-points): 16 s on 16 vCPUs (Intel Xeon).", "r²SCAN single point with independent-particle optics (14 atoms, 72 k-points, 36-point k-mesh for the optics, 103 bands, k·p interpolation between the k-points): 49 s on 4 vCPUs (Intel Xeon).", "r²SCAN single point with independent-particle optics (14 atoms, 72 k-points, 1 k-point for the optics, 27 empty bands): 25 s on 4 vCPUs (Intel Xeon).", "Together these used 9.2 vCPU-minutes."]}}